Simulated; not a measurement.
{"formula": "KNaMg2Cl6", "space_group": "C2/c", "property": "refractive index and optical absorption", "method": {"name": "r²SCAN+rVV10 by independent particles, moved to HSE06's gap, without excitons, local fields, phonons or spin–orbit coupling", "program": "dft", "known_error": "In our tests on 54 crystals with direct gaps over 1.2 eV, it missed the refractive index measured below the gap by 3% on average, while Abbe numbers were about a quarter too high, and absorption near the edge was often only half the measured."}, "notes": ["The onsets rest on HSE06's gap, which is too narrow in such halides, and leave out excitons, which lower a real edge and so take back part of that error. In our tests on five, that gap lay from 1.5 eV under the measured edge of absorption to 0.3 above it.", "The remaining notes are on the crystal's structure and ground state.", "The gap of a halide in r²SCAN+rVV10 is typically 25 to 35% too narrow, by our tests."], "values": {"refractive_index_at_long_wavelengths": 1.56, "electronic_permittivity": 2.43, "refractive_index_at_589_nm": 1.58, "birefringence_at_long_wavelengths": 0.007, "birefringence_at_589_nm": 0.008, "abbe_number": 50, "onset_of_direct_absorption_at_1_per_μm_eV": 6.38, "onset_above_band_gap_eV": 0.32, "onset_of_direct_absorption_at_10_per_μm_eV": 7.37, "direct_absorption_at_589_nm_per_μm": 0, "efficiency_of_an_ideal_solar_cell_0.5_μm_thick_by_direct_absorption_percent": 0.0}, "structure": {"cell": {"a": 12.944, "b": 12.681, "c": 6.845, "beta": 98.16}, "sites": [["K", "4e", 0, 0.0934, 0.25], ["Na", "4e", 0, 0.7241, 0.25], ["Mg", "8f", 0.1932, 0.4134, 0.2876], ["Cl", "8f", 0.119, 0.2743, 0.1069], ["Cl", "8f", 0.1265, 0.102, 0.6607], ["Cl", "8f", 0.1391, 0.4292, 0.6071]], "relaxed_in": "r²SCAN+rVV10", "starting_structure": "a calculated one from the Alexandria database"}, "ground_state": {"method": "r²SCAN+rVV10", "program": "dft", "energy_above_hull_meV_per_atom": 94, "magnetic_order": "none"}, "notes_on_the_results": {"notes": ["Every transition is moved up by 0.77 eV, which makes the least direct gap 6.08 eV, as in HSE06. That is also its band gap, to within 0.02 eV.", "The transition across r²SCAN+rVV10's least direct gap, at Γ, is weak: its Kane energy 2|p|²/m is 0.93 eV, as a mean over polarisations. The first transition at that point whose mean Kane energy is 1 eV or more lies 0.49 eV higher.", "Direct absorption that is under 1 per μm, but can still matter in a thick piece, begins at the least direct gap of 6.08 eV.", "Some polarisation reaches 1 per μm at 6.11 eV, and at 6.62 eV all of them do, a spread of 0.51 eV. The first polarisation lies at 27° from a and the last along b, 90° apart.", "Up to 13 eV, the mean ε₂, smoothed by 0.1 eV, has peaks of 3.6 at 10.0 eV and 3.6 at 11.1 eV."]}, "run_times": {"this_property": ["HSE06 single point with band energies (20 atoms, 12 k-points, bands at 3 k-points): 33 s on 16 vCPUs (Intel Xeon).", "r²SCAN+rVV10 single point with independent-particle optics (20 atoms, 30 k-points, 15-point k-mesh for the optics, 179 bands, k·p interpolation between the k-points): 2.9 min on 4 vCPUs (Intel Xeon).", "r²SCAN+rVV10 single point with independent-particle optics (20 atoms, 30 k-points, 1 k-point for the optics, 55 empty bands): 20 s on 16 vCPUs (Intel Xeon).", "Together these used 26 vCPU-minutes."]}}